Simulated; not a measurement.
{"formula": "W", "space_group": "Im-3m", "property": "relaxed structure and ground state", "method": {"name": "OFR2", "program": "VASP 6.6.1", "in_general": "The crystal is relaxed with density functional theory in VASP, a plane-wave PAW code, using OFR2, a meta-GGA functional that takes the density's Laplacian in place of the orbitals' kinetic energy, with spin. DFT starts from a learned potential's guess (PET-MAD or PET-OMat) where that lies near the starting structure, and from the starting structure too where the guess goes far. A few collinear magnetic orders are tried wherever a moment survives, and the relaxation keeps the starting symmetry unless such an order lowers it. All this is at 0 K, for perfectly ordered crystals, without zero-point energy, spin–orbit coupling, a Hubbard U or long-range dispersion forces. VASP gives the energies, forces and stresses, and our own optimiser moves the atoms and the cell, with the stress corrected for the finite cutoff. In our tests 14 of 17 magnets with up to four atoms gave a result, for 4 to 38 core-hours each, and most larger ones hadn't after three hours on 16 CPUs. Its stress missed its energy's slope by enough to move the volumes of elemental H, Mn and Fe by 4 to 5%, and its forces on Zr were noisy by up to 0.08 eV/Å. Two elements that it doesn't take here converged in it to energies that seem too low by over 0.1 eV per atom, and a compound could do the same."}, "structure": {"cell": {"a": 3.155}, "sites": [["W", "2a", 0, 0, 0]], "relaxed_in": "OFR2", "starting_structure": "a measured one from the Crystallography Open Database", "before_relaxation": {"space_group": "Im-3m", "cell": {"a": 3.165}, "sites": [["W", "2a", 0, 0, 0]]}}, "values": {"volume_Å3_per_atom": 15.7, "density_g_per_cm3": 19.45, "formation_energy_eV_per_atom": 0.0, "band_gap_eV": 0.0, "magnetic_order": "none"}, "measured": ["Measured at 298 K: a = 3.165 Å (Dubrovinsky and Saxena, Physics and Chemistry of Minerals, 1997; COD 9006486). The relaxed volume is 0.9% smaller."], "notes_on_the_results": {"notes": ["Relaxed W: space group Im-3m, 1 atom in the primitive cell, 15.70 Å³ per atom, 19.45 g/cm³", "Neighbours: W has 14 W (8 at 2.73 and 6 at 3.15 Å).", "Formation energy: 0.000 eV per atom, from bcc W (space group Im-3m).", "Magnetism: no moments. No lower state came from starting with parallel spins.", "Band gap (OFR2): none, so it is a metal. The density of states at the Fermi level, averaged over about 0.1 eV, is 0.41 per eV per atom."]}, "run_times": {"this_calculation": ["VASP, OFR2 single point, 3 runs (1 atom, light settings): from 12 s (14×14×14 k-mesh) to 28 s (7×7×7 k-mesh, spin-polarised) on 4 vCPUs, summing to 64 s.", "The learned potential PET-OMat, finite-difference Hessian to precondition DFT's relaxation, 2 runs (1 atom): 9 to 13 s each on 4 vCPUs.", "VASP, OFR2 relaxation, 2 runs (1 atom, 3 steps): 54 s (15×15×15 k-mesh) and 70 s (19×19×19 k-mesh) on 4 vCPUs (AMD EPYC).", "VASP, OFR2 single point with band energies (1 atom, 14×14×14 k-mesh, bands at 232 k-points): 35 s on 4 vCPUs (AMD EPYC).", "Together these used 16 vCPU-minutes."]}}